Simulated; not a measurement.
{"material": "amorphous SiO₂/largely crystalline HfO₂ with an oxide layer of 75% Nb and 25% Te", "family": "dipole layers between amorphous silica and largely crystalline hafnia", "design": {"dopant": "Te", "codopant": "Nb", "share": 75}, "added_cations_1e14_per_cm2": {"Nb": 5.44, "Te": 1.81}, "method": "Learned potentials made this structure. NEP89 quenched the two films, and PET-MAD relaxed them, and then, with every mass set to 25 u, melted the middle of the stack at 5000 K, held it at 3200 K for 4.5 ps, cooled it to 1400 K in 9 ps and then to 100 K, and relaxed it. r²SCAN at 500 eV (PAW, Γ point, dipole correction) then relaxed it for up to 12 steps, towards 0.12 eV/Å. Atoms tagged 0 stayed where the potentials put them, and those tagged 2 moved as one body. The undoped stacks' and crystalline oxides' values were calculated beforehand in the DFT code, with the same PAW files. A threshold shift is the vacuum step of a blank, which is the same stack with a layer of HfO₂, less this stack's.", "check_against_measurements": "This method missed its check: for six elements, differences between mean shifts were 0.32 V off, where 0.25 was allowed and predicting no change gives 0.44. That supports a large change's direction, and not its size. The other quantities are unchecked. No measured shift was compared for Nb. No measured shift was compared for Te.", "limits": "There is no silicon channel, gate metal or fixed charge, and the layer was put at the interface by hand. The potentials have no explicit long-range electrostatics. PET-MAD's energies favour large dipoles more than r²SCAN's do, so it probably exaggerates differences between layers. The slab's free faces can set its gap. The melt's height is fixed by an assumed volume for each oxide, which the added thickness mostly repeats.", "note": "This is one small glass. Its step scatters from glass to glass by 0.6 to 1.2 V, depending on the layer, so only the mean of many is a prediction. A state's shares are as the DFT code divides it among the atoms, and another division would give other shares.", "zero_of_the_shifts": "The blank only adds HfO₂ to HfO₂, which should shift nothing, yet its vacuum step lies 0.26 ± 0.05 V from that of the stack with no layer, for an unknown cause. So the zero of these shifts is unsure by about that much, and those from the blank were mostly more negative than the measured ones.", "threshold_shift_of_all_cells_V": {"mean": -0.487, "standard_error": 0.064, "cells": 126, "mean_from_the_stack_with_no_layer": -0.21}, "r2SCAN": {"vacuum_step_hafnia_less_silica_eV": -0.304, "slab_gap_eV": 2.803, "highest_filled_state_shares": {"O": 0.94, "Si": 0.0, "Hf": 0.05, "Nb": 0.01, "Te": 0.0}, "lowest_empty_state_shares": {"O": 0.42, "Si": 0.0, "Hf": 0.05, "Nb": 0.13, "Te": 0.39}, "threshold_shift_V": -0.47, "largest_force_left_eV_per_angstrom": 0.096, "dopants": {"Nb": {"effective_coordination_number": 5.08, "oxygen_bond_angstrom": 1.943, "share_of_its_oxygens_on_Si": 0.15, "share_of_its_oxygens_on_Hf": 0.54}, "Te": {"effective_coordination_number": 3.4, "oxygen_bond_angstrom": 1.92, "share_of_its_oxygens_on_Si": 0.14, "share_of_its_oxygens_on_Hf": 0.43}}, "Si_O_Si_bridges": 44, "oxygens_on_one_Si": 8, "O_O_bonds": 0}, "structure_from_the_learned_potentials": {"cell_angstrom": [10.5, 10.5, 30.0], "elements": "O O O O O O Si O O O O Si O Si O O O O O O Si Si O O O Si O O Si Si O O Si O O O Si Si O O O Si O Si O Si O O O O O Si Si Si O O Si Si O Si O Si O Si O O O Si O O O Si O O O Hf O O O Hf Hf Hf O O O Hf Hf O O O O O O O O O O O Hf O O Hf O Hf O Hf O O Hf Hf O O Hf O O Hf Hf Hf O O O O O Hf Hf Hf O O O O O O Hf O O O Hf Hf O O Hf Hf O O Nb O O O O O O Nb O Te Nb O O O O O Nb Te O O O Nb Nb O O O O", "tags": "100011010110110101000100011010111101001101001011100110001101101100100010121122221211212212122221111112212112212121122112222121111212211211122212111111111111111111111111111", "positions_angstrom": [[0.636, 5.447, 12.514], [0.661, 9.747, 8.321], [6.392, 0.08, 6.057], [7.056, 6.276, 7.946], [9.222, 0.787, 11.679], [6.594, 4.3, 9.778], [3.548, 4.322, 8.568], [4.78, 4.003, 16.273], [1.014, 5.761, 5.699], [1.538, 9.73, 11.087], [0.268, 4.023, 20.596], [2.032, 4.522, 5.997], [5.626, 9.506, 13.641], [6.499, 9.244, 10.128], [0.21, 8.219, 6.203], [8.849, 2.209, 9.642], [8.786, 9.761, 7.046], [2.964, 5.667, 9.429], [6.623, 9.384, 8.471], [3.448, 2.837, 9.216], [7.683, 5.137, 8.877], [3.422, 3.832, 15.46], [4.848, 4.446, 7.599], [6.923, 8.059, 6.121], [3.56, 4.6, 5.346], [1.235, 5.938, 9.295], [5.078, 3.986, 11.965], [0.083, 6.417, 8.11], [1.505, 10.402, 9.598], [8.781, 2.547, 8.071], [7.43, 8.007, 10.619], [2.571, 3.98, 11.768], [1.659, 9.462, 12.699], [3.191, 9.028, 13.007], [0.452, 0.403, 5.943], [0.03, 2.964, 11.778], [10.4, 6.648, 6.5], [6.131, 1.59, 6.624], [0.698, 4.548, 9.951], [9.249, 7.155, 12.136], [1.228, 3.154, 5.549], [1.005, 4.211, 11.515], [7.602, 1.926, 7.183], [0.953, 1.858, 6.51], [0.955, 7.069, 10.47], [5.069, 4.354, 5.992], [8.671, 5.839, 9.94], [3.548, 4.622, 14.064], [7.288, 2.686, 11.809], [2.431, 1.623, 7.119], [10.278, 2.245, 7.564], [10.002, 1.837, 10.738], [7.64, 1.085, 11.979], [3.51, 1.493, 8.311], [5.62, 2.829, 5.672], [5.017, 1.381, 7.777], [8.071, 6.648, 11.199], [6.574, 4.093, 11.41], [8.871, 6.285, 6.013], [3.785, 4.801, 12.482], [0.785, 1.31, 9.925], [7.275, 6.494, 6.355], [7.153, 5.537, 11.976], [0.333, 6.95, 11.978], [2.263, 4.556, 7.609], [8.531, 4.134, 7.939], [6.845, 0.158, 10.878], [10.399, 9.663, 6.876], [6.222, 5.468, 5.6], [3.064, 0.186, 9.12], [0.872, 8.076, 12.99], [7.186, 9.444, 6.936], [7.424, 1.426, 20.938], [4.041, 10.261, 24.642], [0.426, 9.264, 20.352], [9.26, 7.966, 20.479], [9.278, 2.614, 22.641], [7.537, 7.821, 24.597], [7.543, 10.264, 24.645], [5.788, 3.862, 24.225], [5.713, 2.814, 20.452], [7.54, 1.204, 23.12], [1.955, 2.019, 18.858], [8.061, 3.898, 17.849], [4.039, 2.568, 24.592], [0.794, 0.45, 19.163], [4.044, 6.448, 23.119], [9.29, 0.084, 22.831], [7.625, 3.98, 20.478], [4.038, 5.011, 24.65], [9.259, 1.234, 19.111], [2.284, 2.608, 22.639], [0.544, 5.008, 24.654], [9.285, 7.862, 22.639], [5.792, 0.085, 22.827], [0.063, 2.277, 15.86], [3.202, 7.543, 18.88], [8.728, 9.02, 18.474], [2.396, 2.943, 20.53], [5.518, 9.58, 18.874], [10.128, 5.275, 15.49], [5.793, 9.113, 24.217], [5.786, 2.612, 22.636], [4.157, 5.665, 19.368], [7.538, 5.013, 24.654], [9.195, 2.667, 20.566], [4.032, 1.673, 20.927], [0.534, 2.566, 24.595], [9.287, 3.863, 24.229], [5.718, 8.292, 20.611], [5.792, 5.332, 22.835], [5.834, 6.853, 19.17], [7.54, 6.451, 23.124], [4.024, 6.735, 21.053], [6.222, 1.79, 18.652], [2.294, 9.11, 24.217], [0.544, 6.445, 23.122], [6.348, 3.061, 16.996], [7.0, 6.244, 16.923], [2.3, 7.857, 22.632], [7.533, 2.57, 24.597], [4.047, 7.819, 24.59], [9.292, 5.336, 22.842], [2.438, 8.414, 20.564], [4.04, 1.199, 23.117], [7.429, 0.203, 19.136], [0.597, 6.747, 20.849], [2.309, 4.835, 19.21], [4.254, 7.334, 16.722], [0.549, 7.816, 24.589], [7.59, 6.719, 20.981], [2.292, 5.33, 22.832], [9.291, 9.115, 24.222], [5.644, 4.287, 18.776], [4.078, 9.285, 21.126], [0.542, 10.257, 24.648], [7.388, 5.526, 19.074], [1.608, 0.871, 15.628], [2.879, 2.327, 15.322], [2.288, 0.082, 22.828], [0.539, 1.198, 23.122], [2.29, 3.862, 24.225], [3.923, 6.395, 12.195], [5.793, 7.861, 22.632], [9.439, 3.661, 16.34], [9.25, 6.41, 19.082], [7.47, 0.721, 13.544], [10.448, 4.157, 17.991], [8.052, 0.249, 16.666], [7.835, 3.241, 15.53], [2.566, 9.869, 19.005], [6.591, 10.445, 15.078], [5.502, 9.332, 16.365], [9.253, 9.251, 16.657], [3.933, 9.079, 17.723], [4.13, 4.125, 20.741], [1.272, 0.063, 13.822], [2.261, 4.675, 16.303], [5.106, 8.74, 10.865], [7.557, 9.293, 20.612], [0.49, 5.39, 19.257], [1.264, 6.21, 15.85], [2.952, 10.082, 16.461], [5.594, 6.994, 14.133], [0.913, 6.728, 17.586], [4.755, 8.128, 12.665], [6.01, 7.407, 15.912], [0.332, 10.433, 17.141], [0.58, 1.5, 21.005], [7.612, 8.604, 15.413], [5.834, 1.422, 15.814]]}, "structure_after_r2SCAN": {"cell_angstrom": [10.5, 10.5, 30.0], "elements": "O O O O O O Si O O O O Si O Si O O O O O O Si Si O O O Si O O Si Si O O Si O O O Si Si O O O Si O Si O Si O O O O O Si Si Si O O Si Si O Si O Si O Si O O O Si O O O Si O O O Hf O O O Hf Hf Hf O O O Hf Hf O O O O O O O O O O O Hf O O Hf O Hf O Hf O O Hf Hf O O Hf O O Hf Hf Hf O O O O O Hf Hf Hf O O O O O O Hf O O O Hf Hf O O Hf Hf O O Nb O O O O O O Nb O Te Nb O O O O O Nb Te O O O Nb Nb O O O O", "tags": "100011010110110101000100011010111101001101001011100110001101101100100010121122221211212212122221111112212112212121122112222121111212211211122212111111111111111111111111111", "positions_angstrom": [[0.601, 5.373, 12.431], [0.661, 9.747, 8.321], [6.392, 0.08, 6.057], [7.056, 6.276, 7.946], [9.169, 0.7, 11.608], [6.597, 4.288, 9.759], [3.548, 4.322, 8.568], [4.577, 3.848, 16.026], [1.014, 5.761, 5.699], [1.504, 9.614, 10.996], [0.054, 3.886, 20.201], [2.032, 4.522, 5.997], [5.715, 9.302, 13.304], [6.416, 9.191, 10.096], [0.21, 8.219, 6.203], [8.83, 2.17, 9.623], [8.786, 9.761, 7.046], [2.956, 5.652, 9.419], [6.623, 9.384, 8.471], [3.448, 2.837, 9.216], [7.683, 5.137, 8.877], [3.223, 3.725, 15.214], [4.848, 4.446, 7.599], [6.923, 8.059, 6.121], [3.56, 4.6, 5.346], [1.228, 5.897, 9.266], [5.035, 3.992, 11.881], [0.083, 6.417, 8.11], [1.509, 10.386, 9.579], [8.781, 2.547, 8.071], [7.264, 7.934, 10.715], [2.52, 3.87, 11.632], [1.646, 9.372, 12.6], [3.193, 9.034, 12.918], [0.452, 0.403, 5.943], [-0.047, 2.922, 11.746], [10.4, 6.648, 6.5], [6.131, 1.59, 6.624], [0.656, 4.5, 9.876], [9.244, 7.158, 12.105], [1.228, 3.154, 5.549], [0.954, 4.134, 11.434], [7.602, 1.926, 7.183], [0.953, 1.858, 6.51], [0.935, 7.019, 10.429], [5.069, 4.354, 5.992], [8.655, 5.875, 9.925], [3.381, 4.636, 13.894], [7.225, 2.61, 11.758], [2.431, 1.623, 7.119], [10.278, 2.245, 7.564], [9.966, 1.769, 10.721], [7.587, 1.012, 11.911], [3.51, 1.493, 8.311], [5.62, 2.829, 5.672], [5.017, 1.381, 7.777], [8.039, 6.612, 11.221], [6.555, 4.038, 11.387], [8.871, 6.285, 6.013], [3.694, 4.766, 12.328], [0.786, 1.284, 9.942], [7.275, 6.494, 6.355], [7.217, 5.424, 11.984], [0.318, 6.885, 11.924], [2.263, 4.556, 7.609], [8.531, 4.134, 7.939], [6.767, 0.102, 10.827], [10.399, 9.663, 6.876], [6.222, 5.468, 5.6], [3.064, 0.186, 9.12], [0.92, 7.966, 12.944], [7.186, 9.444, 6.936], [7.254, 1.264, 20.545], [3.863, 10.111, 24.233], [0.239, 9.106, 19.994], [9.082, 7.815, 20.084], [9.1, 2.464, 22.232], [7.36, 7.671, 24.188], [7.365, 10.113, 24.236], [5.611, 3.712, 23.816], [5.528, 2.649, 20.073], [7.362, 1.053, 22.71], [1.784, 1.844, 18.417], [7.937, 3.61, 17.584], [3.861, 2.418, 24.183], [0.619, 0.282, 18.814], [3.866, 6.298, 22.71], [9.112, -0.066, 22.422], [7.427, 3.824, 20.151], [3.86, 4.861, 24.241], [9.091, 1.046, 18.75], [2.106, 2.458, 22.23], [0.366, 4.858, 24.245], [9.108, 7.712, 22.23], [5.614, -0.065, 22.418], [-0.151, 2.13, 15.539], [2.988, 7.368, 18.48], [8.578, 8.805, 18.115], [2.225, 2.776, 20.108], [5.337, 9.382, 18.451], [9.956, 5.134, 15.143], [5.615, 8.963, 23.808], [5.608, 2.461, 22.227], [3.979, 5.493, 18.955], [7.361, 4.862, 24.245], [8.999, 2.53, 20.157], [3.844, 1.51, 20.513], [0.356, 2.416, 24.186], [9.11, 3.712, 23.82], [5.537, 8.121, 20.21], [5.614, 5.182, 22.426], [5.663, 6.675, 18.768], [7.362, 6.301, 22.715], [3.847, 6.573, 20.634], [6.043, 1.603, 18.296], [2.116, 8.96, 23.808], [0.366, 6.295, 22.713], [6.18, 2.912, 16.682], [6.859, 5.924, 16.578], [2.122, 7.707, 22.223], [7.355, 2.419, 24.188], [3.87, 7.668, 24.181], [9.114, 5.186, 22.433], [2.257, 8.25, 20.175], [3.862, 1.049, 22.708], [7.273, 0.044, 18.773], [0.432, 6.598, 20.449], [2.135, 4.646, 18.838], [4.124, 7.084, 16.407], [0.371, 7.666, 24.18], [7.404, 6.569, 20.573], [2.114, 5.18, 22.423], [9.113, 8.964, 23.813], [5.497, 4.112, 18.421], [3.905, 9.116, 20.713], [0.364, 10.107, 24.239], [7.223, 5.351, 18.737], [1.45, 0.783, 15.4], [2.703, 2.23, 14.982], [2.11, -0.068, 22.419], [0.361, 1.048, 22.713], [2.112, 3.711, 23.816], [3.76, 6.349, 11.975], [5.615, 7.71, 22.223], [9.241, 3.521, 16.001], [9.075, 6.232, 18.714], [7.43, 0.619, 13.456], [10.288, 4.04, 17.594], [7.91, 0.043, 16.378], [7.61, 3.15, 15.201], [2.383, 9.696, 18.634], [6.466, 10.269, 14.888], [5.274, 9.108, 15.946], [9.13, 9.034, 16.322], [3.743, 8.888, 17.36], [3.954, 3.967, 20.339], [1.134, 0.007, 13.612], [2.037, 4.525, 16.045], [4.943, 8.704, 10.615], [7.373, 9.131, 20.229], [0.326, 5.248, 18.88], [1.084, 6.052, 15.518], [2.771, 9.896, 16.095], [5.493, 6.808, 13.833], [0.704, 6.608, 17.229], [4.673, 8.046, 12.425], [5.876, 7.15, 15.617], [0.157, 10.281, 16.815], [0.425, 1.371, 20.595], [7.49, 8.364, 15.238], [5.646, 1.235, 15.555]]}, "run_times": ["melt and quench of 2 cells with the learned potential PET-MAD, 64 runs (171 atoms): 3,088 to 7,959 s each on 4 vCPUs (AMD EPYC, Intel Xeon).", "r²SCAN relaxation, 128 runs (171 atoms): 127 to 1,144 s each on 16 vCPUs (AMD EPYC, Intel Xeon).", "HSE06 single point, 4 runs (171 atoms): 452 to 833 s each on 16 vCPUs (AMD EPYC, Intel Xeon)."]}